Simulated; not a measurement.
{"formula": "CsAgAl2Br8", "space_group": "P-3", "property": "band gap", "method": {"name": "HSE06, without phonons or spin–orbit coupling, but for the values that name the coupling", "program": "dft"}, "values": {"band_gap_eV": 4.48, "gap_type": "indirect", "valence_top_at": "M", "conduction_bottom_at": "Γ", "least_direct_gap_eV": 4.59, "least_direct_gap_at": "Γ", "band_gap_with_spin_orbit_eV": 4.46}, "structure": {"cell": {"a": 6.715, "c": 9.66}, "sites": [["Cs", "1a", 0, 0, 0], ["Ag", "1b", 0, 0, 0.5], ["Al", "2d", "1/3", "2/3", 0.2511], ["Br", "2d", "1/3", "2/3", 0.0123], ["Br", "6g", 0.0009, 0.3427, 0.3245]], "relaxed_in": "r²SCAN+rVV10", "starting_structure": "a calculated one from the Alexandria database"}, "ground_state": {"method": "r²SCAN+rVV10", "program": "dft", "energy_above_hull_meV_per_atom": 0, "band_gap_eV": 3.69, "magnetic_order": "none"}, "notes_on_the_results": {"notes": ["The gap with spin–orbit coupling is HSE06's, less the 0.02 eV that the coupling takes from the gap in r²SCAN on this structure."], "on_the_method": {"known_error": "In our tests on ten ionic halides to which it gave 4 to 6 eV, HSE06 was 1.1 to 2.6 eV narrower than the measured band gap."}}, "run_times": {"this_property": ["HSE06 single point with band energies (12 atoms, 18 k-points, bands at 2 k-points): 17 s on 16 vCPUs (Intel Xeon).", "r²SCAN single point, 2 runs (12 atoms): 5 s (24 k-points) and 9 s (150 k-points) on 4 vCPUs (AMD EPYC).", "r²SCAN single point with band energies, 2 runs (12 atoms, 24 k-points): 8 s (bands at 10 k-points) and 13 s (bands at 31 k-points) on 4 vCPUs (Intel Xeon).", "r²SCAN+SOC single point with band energies (12 atoms, 24 k-points, with a search for the band edges over many further k-points): 11 s on 16 vCPUs (AMD EPYC).", "Together these used 9.8 vCPU-minutes.", "Of these, the runs added for a study of the band edges with spin–orbit coupling (methods run: r²SCAN, r²SCAN+SOC) used 5.3 vCPU-minutes.", "A calculation may also rest on runs that weren't added for it."]}}